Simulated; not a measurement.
{"material": "amorphous Hf₀.₆Al₀.₄O₁.₈ on Si", "family": "amorphous insulators on silicon, germanium and other cubic channels", "design": {"channel": "Si", "host": "Hf", "guest": "Al", "share": 0.4, "nitrogen": 0}, "what": "one periodic stack of amorphous Hf₀.₆Al₀.₄O₁.₈ and Si(001), with two interfaces", "formula": "Al16Hf24O88Si88", "method": "A stack is periodic, with two abrupt interfaces on Si(001), and has no native oxide, interlayer, hydrogen or fixed charge. The insulator has just enough extra anions to take the electrons of the faces' cut bonds. The insulator was melted and quenched between the faces by the learned potential PET-MAD, with every mass set to 25 u, under restraints that keep the channel whole, its back bonds free of anions, the anions apart and the film unpolarised. Then r²SCAN relaxed it for up to about eight steps at one k-point, with the channel's inner planes held, and lined up the two sides by the potentials at their atoms. The insulator's edges are medians over 6 cells of the glass alone, which PET-MAD quenched and r²SCAN relaxed. They are from PBE0 with 1/ε∞ of exact exchange, in one snapshot of PET-MAD's zero-point and 300 K vibrations. The channel's edges are HSE06's at r²SCAN's lattice, with the valence edge raised as spin–orbit coupling raises r²SCAN's. The code is our DFT code, but for the channel's lattice and spin–orbit shift and the glass's ε∞, which are VASP's.", "check_against_measurements": {"summary": "This method failed its check, against internal photoemission from one group on 12 channels and photoemission from seven groups on silicon. Between channels, a change in the insulator's conduction edge over the channel's valence edge was 0.68 eV off (root mean square), where 0.5 was allowed and predicting no change gives 0.70. A change of insulator was 0.69 eV off for electrons, against 0.64, and 0.87 for holes, against 0.92. Without silica, both were about twice as far off as predicting no change. Against internal photoemission, the conduction edges of insulators other than silica lay 0.5 eV too low on silicon, on average, and 0.5 eV too high on germanium. Barriers for holes were 0.7 eV too high on average, and Al₂O₃'s and HfO₂'s on silicon 0.9 to 2.3 eV too high. Nine of the alloy channels weren't compared, SiGe among them. The channel's gap, which the barrier for electrons subtracts, is unchecked, as are the density, the permittivity and the bonds.", "properties": {}}, "caveats": ["The potential feels no long-range field, and it sets where the ions near the interface end up, and so the interface's dipole. Melting eight pairs again in r²SCAN moved their mean barriers by up to 0.7 eV, and the standard errors leave that out.", "A stack has a gap if r²SCAN gives it over 0.3 eV at its one k-point. The others are averaged in, and the mean is unsound if they are the majority.", "By our own rule, a cell is partly crystallised if its cations' strongest Bragg peak is over half a perfect crystal's. Glassy ones have 0.15 to 0.4 of it, and some lie between.", "The hybrid's gaps of these glasses can miss those of real films by about 2 eV either way. Silica's is 9.9 eV against a measured 8.9 (Afanas'ev and Stesmans, 2000)."], "against_photoemission": "This very pair wasn't compared. In the check's Al₂Hf₂O₇ on Si, the insulator's conduction edge over the channel's valence edge is 0.76 eV below one group's measured value, and the barrier for holes is 1.77 eV above one group's measured value. This design may miss by another amount.", "this_stack": {"electron_barrier_ev": 0.674, "hole_barrier_ev": 4.79, "r2scan_gap_at_one_k_point_ev": 0.726}, "mean_of_all_stacks": {"electron_barrier_ev": 1.325, "hole_barrier_ev": 4.142, "percent_with_a_gap": 100.0}, "partly_crystallised": false, "strongest_bragg_peak_of_the_cations": 0.188, "mean_atom_of_the_channel_faces": {"bonds_to_insulator_anions": 2.0, "bonds_to_insulator_cations": 0.0, "bonds_along_the_face": 0.0, "share_with_under_four_bonds": 0.0}, "largest_force_left_ev_angstrom": 0.1, "quench_ps": 13.8, "structure_from_learned_potential": {"lattice_angstrom": [[10.88, 0.0, 0.0], [0.0, 10.88, 0.0], [0.0, 0.0, 29.245]], "sites_fractional": [["Si", 0.9766, 0.9869, 0.4756], ["Si", 0.2689, 0.2759, 0.4674], ["Si", 0.9755, 0.4731, 0.4574], ["Si", 0.2722, 0.7618, 0.4681], ["Si", 0.4769, 0.9737, 0.4677], ["Si", 0.7717, 0.2701, 0.4676], ["Si", 0.486, 0.4749, 0.4709], ["Si", 0.78, 0.7636, 0.4672], ["Si", 0.1275, 0.3699, 0.4164], ["Si", 0.3741, 0.1245, 0.4223], ["Si", 0.1246, 0.878, 0.4257], ["Si", 0.3799, 0.6195, 0.422], ["Si", 0.6247, 0.3719, 0.4212], ["Si", 0.8775, 0.1243, 0.4226], ["Si", 0.6268, 0.8703, 0.4228], ["Si", 0.872, 0.6231, 0.4158], ["Si", 0.9995, 0.2446, 0.3724], ["Si", 0.2473, 0.0005, 0.375], ["Si", 0.0036, 0.7533, 0.3739], ["Si", 0.2514, 0.5018, 0.3727], ["Si", 0.4998, 0.2474, 0.3738], ["Si", 0.7494, 0.9998, 0.3749], ["Si", 0.5015, 0.7477, 0.3741], ["Si", 0.744, 0.4981, 0.372], ["Si", 0.125, 0.125, 0.3255], ["Si", 0.375, 0.375, 0.3255], ["Si", 0.125, 0.625, 0.3255], ["Si", 0.375, 0.875, 0.3255], ["Si", 0.625, 0.125, 0.3255], ["Si", 0.875, 0.375, 0.3255], ["Si", 0.625, 0.625, 0.3255], ["Si", 0.875, 0.875, 0.3255], ["Si", 0.0, 0.0, 0.279], ["Si", 0.25, 0.25, 0.279], ["Si", 0.0, 0.5, 0.279], ["Si", 0.25, 0.75, 0.279], ["Si", 0.5, 0.0, 0.279], ["Si", 0.75, 0.25, 0.279], ["Si", 0.5, 0.5, 0.279], ["Si", 0.75, 0.75, 0.279], ["Si", 0.125, 0.375, 0.2325], ["Si", 0.375, 0.125, 0.2325], ["Si", 0.125, 0.875, 0.2325], ["Si", 0.375, 0.625, 0.2325], ["Si", 0.625, 0.375, 0.2325], ["Si", 0.875, 0.125, 0.2325], ["Si", 0.625, 0.875, 0.2325], ["Si", 0.875, 0.625, 0.2325], ["Si", 0.0, 0.25, 0.186], ["Si", 0.25, 0.0, 0.186], ["Si", 0.0, 0.75, 0.186], ["Si", 0.25, 0.5, 0.186], ["Si", 0.5, 0.25, 0.186], ["Si", 0.75, 0.0, 0.186], ["Si", 0.5, 0.75, 0.186], ["Si", 0.75, 0.5, 0.186], ["Si", 0.125, 0.125, 0.1395], ["Si", 0.375, 0.375, 0.1395], ["Si", 0.125, 0.625, 0.1395], ["Si", 0.375, 0.875, 0.1395], ["Si", 0.625, 0.125, 0.1395], ["Si", 0.875, 0.375, 0.1395], ["Si", 0.625, 0.625, 0.1395], ["Si", 0.875, 0.875, 0.1395], ["Si", 0.9986, 0.9997, 0.09], ["Si", 0.2472, 0.2523, 0.0925], ["Si", 0.0012, 0.5027, 0.0933], ["Si", 0.2448, 0.7524, 0.0908], ["Si", 0.5002, 0.0032, 0.0931], ["Si", 0.7485, 0.245, 0.0926], ["Si", 0.4993, 0.5044, 0.0924], ["Si", 0.7517, 0.7441, 0.0935], ["Si", 0.1209, 0.3785, 0.046], ["Si", 0.3775, 0.1325, 0.0464], ["Si", 0.1187, 0.8724, 0.0401], ["Si", 0.3713, 0.6273, 0.0447], ["Si", 0.6257, 0.3751, 0.0482], ["Si", 0.8649, 0.1186, 0.0428], ["Si", 0.6236, 0.8687, 0.0501], ["Si", 0.877, 0.6222, 0.0453], ["Si", 0.977, 0.2673, 0.0018], ["Si", 0.2724, 0.9892, 0.0018], ["Si", 0.9694, 0.7593, 0.9921], ["Si", 0.2631, 0.4869, 0.9981], ["Si", 0.4788, 0.2836, 0.0004], ["Si", 0.7559, 0.9627, 0.9981], ["Si", 0.4777, 0.7774, 0.0015], ["Si", 0.7727, 0.4722, 0.0021], ["Hf", 0.11, 0.6136, 0.5529], ["O", 0.1876, 0.1531, 0.713], ["Al", 0.9307, 0.0193, 0.5845], ["O", 0.229, 0.498, 0.8518], ["O", 0.5432, 0.4611, 0.8752], ["O", 0.5478, 0.5161, 0.5188], ["O", 0.7097, 0.8556, 0.7652], ["O", 0.3926, 0.187, 0.5836], ["O", 0.4756, 0.78, 0.719], ["Hf", 0.5, 0.2641, 0.8851], ["O", 0.1431, 0.0541, 0.8736], ["O", 0.6786, 0.8295, 0.6763], ["O", 0.39, 0.5294, 0.7061], ["Al", 0.1609, 0.1806, 0.9192], ["O", 0.4329, 0.0671, 0.6587], ["O", 0.3343, 0.7288, 0.6547], ["Al", 0.0384, 0.7933, 0.7827], ["Hf", 0.4408, 0.0087, 0.5805], ["Al", 0.3052, 0.784, 0.7118], ["O", 0.5393, 0.4438, 0.7703], ["O", 0.8672, 0.3923, 0.6524], ["Al", 0.5819, 0.5063, 0.5763], ["O", 0.4581, 0.563, 0.6117], ["O", 0.622, 0.1139, 0.7697], ["O", 0.5949, 0.758, 0.8665], ["O", 0.2332, 0.7066, 0.5178], ["Hf", 0.2338, 0.3205, 0.8392], ["O", 0.6981, 0.0499, 0.6869], ["O", 0.8779, 0.8748, 0.475], ["Hf", 0.6098, 0.6088, 0.9092], ["O", 0.3928, 0.6403, 0.7855], ["O", 0.4019, 0.947, 0.8834], ["O", 0.988, 0.0281, 0.5292], ["O", 0.176, 0.7286, 0.7433], ["Hf", 0.4998, 0.2429, 0.644], ["O", 0.0895, 0.2455, 0.6136], ["O", 0.4128, 0.0136, 0.7496], ["Hf", 0.1397, 0.6473, 0.9013], ["O", 0.8603, 0.0997, 0.7763], ["O", 0.3792, 0.8872, 0.9894], ["Al", 0.9634, 0.304, 0.8442], ["O", 0.8757, 0.4286, 0.825], ["O", 0.2784, 0.9265, 0.5844], ["O", 0.1183, 0.7003, 0.8287], ["Hf", 0.7682, 0.1913, 0.726], ["Hf", 0.2934, 0.5328, 0.6444], ["O", 0.4308, 0.2411, 0.7207], ["O", 0.3495, 0.3496, 0.641], ["O", 0.7515, 0.5972, 0.8646], ["O", 0.0325, 0.9813, 0.635], ["O", 0.2045, 0.2394, 0.5158], ["Hf", 0.5376, 0.7065, 0.6472], ["Hf", 0.9797, 0.5489, 0.6515], ["Al", 0.4132, 0.3946, 0.7387], ["Al", 0.3214, 0.0651, 0.7017], ["O", 0.2682, 0.386, 0.7674], ["Hf", 0.0107, 0.0396, 0.8241], ["O", 0.1374, 0.647, 0.6303], ["O", 0.9013, 0.6794, 0.7812], ["O", 0.8737, 0.3696, 0.9839], ["Al", 0.7373, 0.4463, 0.6942], ["O", 0.0425, 0.5397, 0.4996], ["O", 0.0548, 0.2014, 0.9626], ["Al", 0.4633, 0.1575, 0.7724], ["O", 0.5126, 0.0175, 0.519], ["O", 0.853, 0.166, 0.5996], ["O", 0.6159, 0.1047, 0.6037], ["Al", 0.9446, 0.2546, 0.6369], ["O", 0.6609, 0.2846, 0.8395], ["O", 0.2252, 0.9254, 0.6891], ["O", 0.8692, 0.5552, 0.7116], ["O", 0.6499, 0.3045, 0.6843], ["Al", 0.254, 0.9489, 0.9007], ["Hf", 0.1587, 0.8422, 0.6199], ["Hf", 0.6755, 0.46, 0.8209], ["O", 0.7889, 0.3751, 0.7492], ["O", 0.0868, 0.3047, 0.8826], ["Hf", 0.1171, 0.3237, 0.7323], ["O", 0.9382, 0.5625, 0.5849], ["Hf", 0.5879, 0.9372, 0.7279], ["O", 0.8761, 0.3755, 0.4791], ["O", 0.4032, 0.2354, 0.819], ["O", 0.6678, 0.9865, 0.9547], ["Hf", 0.8341, 0.7234, 0.5814], ["O", 0.3756, 0.3758, 0.4832], ["O", 0.2176, 0.5435, 0.9498], ["O", 0.8059, 0.9153, 0.5961], ["O", 0.5363, 0.2514, 0.9507], ["O", 0.3087, 0.2519, 0.8981], ["O", 0.6743, 0.6316, 0.6014], ["O", 0.7223, 0.2193, 0.5161], ["O", 0.0017, 0.6919, 0.9435], ["Hf", 0.726, 0.1098, 0.8329], ["O", 0.7657, 0.7114, 0.5189], ["Hf", 0.2237, 0.5886, 0.7894], ["O", 0.0295, 0.786, 0.5727], ["Al", 0.7061, 0.2186, 0.5741], ["O", 0.8883, 0.7131, 0.652], ["O", 0.2188, 0.4748, 0.5795], ["Hf", 0.2364, 0.2891, 0.5798], ["O", 0.8903, 0.1641, 0.8591], ["O", 0.8639, 0.8645, 0.982], ["O", 0.3752, 0.8669, 0.4787], ["O", 0.9483, 0.1857, 0.6953], ["O", 0.1048, 0.9666, 0.7725], ["Al", 0.9064, 0.5105, 0.7713], ["Hf", 0.8118, 0.7378, 0.7155], ["O", 0.0621, 0.4788, 0.7662], ["Hf", 0.0479, 0.011, 0.7069], ["O", 0.2133, 0.7996, 0.9109], ["Al", 0.6799, 0.9628, 0.6312], ["O", 0.3703, 0.3839, 0.9884], ["O", 0.6675, 0.6317, 0.7829], ["O", 0.1272, 0.4418, 0.6787], ["O", 0.9387, 0.8728, 0.8266], ["O", 0.5772, 0.1011, 0.8757], ["O", 0.6337, 0.5858, 0.6953], ["O", 0.9523, 0.8577, 0.7239], ["O", 0.7238, 0.9367, 0.8553], ["O", 0.0749, 0.2452, 0.7996], ["Al", 0.5242, 0.6097, 0.7497], ["O", 0.2383, 0.0463, 0.9506], ["Hf", 0.7576, 0.7642, 0.8267], ["Hf", 0.57, 0.9202, 0.9011], ["O", 0.5344, 0.7468, 0.9503], ["O", 0.703, 0.5356, 0.9592], ["O", 0.6162, 0.3492, 0.5939], ["O", 0.5453, 0.872, 0.6115]]}, "structure_after_r2scan": {"lattice_angstrom": [[10.88, 0.0, 0.0], [0.0, 10.88, 0.0], [0.0, 0.0, 29.245]], "sites_fractional": [["Si", 0.9764, 0.9852, 0.473], ["Si", 0.2693, 0.2757, 0.4652], ["Si", 0.9751, 0.4725, 0.4553], ["Si", 0.2729, 0.7638, 0.4664], ["Si", 0.4776, 0.9737, 0.4656], ["Si", 0.7724, 0.2702, 0.4651], ["Si", 0.4853, 0.4748, 0.4686], ["Si", 0.7792, 0.7636, 0.465], ["Si", 0.1277, 0.3698, 0.4155], ["Si", 0.3745, 0.1243, 0.4216], ["Si", 0.1242, 0.8776, 0.4251], ["Si", 0.3791, 0.6203, 0.4214], ["Si", 0.6244, 0.372, 0.4202], ["Si", 0.8781, 0.1239, 0.4215], ["Si", 0.6264, 0.87, 0.4219], ["Si", 0.872, 0.6234, 0.4149], ["Si", 0.9995, 0.2447, 0.3715], ["Si", 0.2473, 0.9998, 0.3743], ["Si", 0.0036, 0.7533, 0.3731], ["Si", 0.2518, 0.502, 0.372], ["Si", 0.4996, 0.2476, 0.373], ["Si", 0.7497, 0.9994, 0.3741], ["Si", 0.5011, 0.7477, 0.3733], ["Si", 0.7442, 0.4977, 0.3712], ["Si", 0.125, 0.125, 0.3255], ["Si", 0.375, 0.375, 0.3255], ["Si", 0.125, 0.625, 0.3255], ["Si", 0.375, 0.875, 0.3255], ["Si", 0.625, 0.125, 0.3255], ["Si", 0.875, 0.375, 0.3255], ["Si", 0.625, 0.625, 0.3255], ["Si", 0.875, 0.875, 0.3255], ["Si", 0.0, 0.0, 0.279], ["Si", 0.25, 0.25, 0.279], ["Si", 0.0, 0.5, 0.279], ["Si", 0.25, 0.75, 0.279], ["Si", 0.5, 0.0, 0.279], ["Si", 0.75, 0.25, 0.279], ["Si", 0.5, 0.5, 0.279], ["Si", 0.75, 0.75, 0.279], ["Si", 0.125, 0.375, 0.2325], ["Si", 0.375, 0.125, 0.2325], ["Si", 0.125, 0.875, 0.2325], ["Si", 0.375, 0.625, 0.2325], ["Si", 0.625, 0.375, 0.2325], ["Si", 0.875, 0.125, 0.2325], ["Si", 0.625, 0.875, 0.2325], ["Si", 0.875, 0.625, 0.2325], ["Si", 0.0, 0.25, 0.186], ["Si", 0.25, 0.0, 0.186], ["Si", 0.0, 0.75, 0.186], ["Si", 0.25, 0.5, 0.186], ["Si", 0.5, 0.25, 0.186], ["Si", 0.75, 0.0, 0.186], ["Si", 0.5, 0.75, 0.186], ["Si", 0.75, 0.5, 0.186], ["Si", 0.125, 0.125, 0.1395], ["Si", 0.375, 0.375, 0.1395], ["Si", 0.125, 0.625, 0.1395], ["Si", 0.375, 0.875, 0.1395], ["Si", 0.625, 0.125, 0.1395], ["Si", 0.875, 0.375, 0.1395], ["Si", 0.625, 0.625, 0.1395], ["Si", 0.875, 0.875, 0.1395], ["Si", 0.9985, 0.0005, 0.0899], ["Si", 0.2472, 0.2534, 0.0923], ["Si", 0.0015, 0.5032, 0.0931], ["Si", 0.2458, 0.7529, 0.0907], ["Si", 0.4998, 0.004, 0.093], ["Si", 0.7489, 0.2457, 0.0924], ["Si", 0.4996, 0.5047, 0.0922], ["Si", 0.7511, 0.7457, 0.0935], ["Si", 0.1234, 0.3813, 0.0453], ["Si", 0.3782, 0.1345, 0.0457], ["Si", 0.1207, 0.8744, 0.04], ["Si", 0.3742, 0.63, 0.044], ["Si", 0.6268, 0.3768, 0.0475], ["Si", 0.8673, 0.1217, 0.0421], ["Si", 0.6254, 0.8724, 0.0495], ["Si", 0.8779, 0.6252, 0.0452], ["Si", 0.9798, 0.2712, 0.0014], ["Si", 0.2739, 0.9907, 0.0013], ["Si", 0.9713, 0.7635, 0.9928], ["Si", 0.2662, 0.4898, 0.9979], ["Si", 0.4792, 0.2858, 1.0], ["Si", 0.759, 0.9664, 0.9981], ["Si", 0.4802, 0.7817, 0.0011], ["Si", 0.7754, 0.475, 0.0023], ["Hf", 0.1134, 0.6107, 0.5502], ["O", 0.1894, 0.1523, 0.7107], ["Al", 0.931, 0.0169, 0.5816], ["O", 0.2324, 0.4985, 0.8502], ["O", 0.5461, 0.4649, 0.8747], ["O", 0.5478, 0.5155, 0.5167], ["O", 0.7123, 0.8548, 0.7638], ["O", 0.3929, 0.1837, 0.5812], ["O", 0.4788, 0.7782, 0.7173], ["Hf", 0.5032, 0.2662, 0.8848], ["O", 0.1462, 0.0548, 0.8718], ["O", 0.6815, 0.8288, 0.6748], ["O", 0.4005, 0.5232, 0.7027], ["Al", 0.1619, 0.1819, 0.9183], ["O", 0.4324, 0.066, 0.6563], ["O", 0.3384, 0.7245, 0.6535], ["Al", 0.0409, 0.7945, 0.7809], ["Hf", 0.4426, 0.0064, 0.5778], ["Al", 0.3081, 0.7821, 0.7101], ["O", 0.5463, 0.4439, 0.7691], ["O", 0.8707, 0.391, 0.65], ["Al", 0.5835, 0.5044, 0.5737], ["O", 0.4604, 0.5619, 0.6088], ["O", 0.6243, 0.112, 0.7687], ["O", 0.5995, 0.7618, 0.8655], ["O", 0.2347, 0.7068, 0.5164], ["Hf", 0.238, 0.3214, 0.8379], ["O", 0.6962, 0.0489, 0.6848], ["O", 0.8753, 0.8752, 0.4746], ["Hf", 0.6137, 0.6119, 0.9092], ["O", 0.3949, 0.6375, 0.7821], ["O", 0.4063, 0.9515, 0.8825], ["O", 0.9911, 0.0267, 0.5268], ["O", 0.1783, 0.7286, 0.7417], ["Hf", 0.5016, 0.2405, 0.6416], ["O", 0.0903, 0.2449, 0.6117], ["O", 0.4151, 0.0129, 0.7474], ["Hf", 0.1406, 0.6503, 0.9015], ["O", 0.8623, 0.0997, 0.7748], ["O", 0.3818, 0.8908, 0.987], ["Al", 0.967, 0.3052, 0.8415], ["O", 0.8783, 0.4306, 0.8229], ["O", 0.2802, 0.9243, 0.5825], ["O", 0.12, 0.7019, 0.8273], ["Hf", 0.7708, 0.1893, 0.7242], ["Hf", 0.2971, 0.5296, 0.6422], ["O", 0.4347, 0.2405, 0.7193], ["O", 0.3515, 0.3468, 0.6385], ["O", 0.756, 0.6009, 0.8643], ["O", 0.0337, 0.9788, 0.6322], ["O", 0.2044, 0.2392, 0.514], ["Hf", 0.5403, 0.704, 0.6452], ["Hf", 0.9825, 0.5479, 0.6489], ["Al", 0.421, 0.3935, 0.7377], ["Al", 0.3229, 0.0629, 0.6997], ["O", 0.2747, 0.3869, 0.7656], ["Hf", 0.0128, 0.0392, 0.8227], ["O", 0.14, 0.646, 0.6282], ["O", 0.9045, 0.6797, 0.7794], ["O", 0.8766, 0.3739, 0.9829], ["Al", 0.7426, 0.4438, 0.6925], ["O", 0.0437, 0.5387, 0.4977], ["O", 0.0548, 0.2078, 0.9604], ["Al", 0.4657, 0.1562, 0.7708], ["O", 0.5161, 0.0168, 0.5172], ["O", 0.8526, 0.1631, 0.5967], ["O", 0.617, 0.1023, 0.6016], ["Al", 0.9441, 0.251, 0.6342], ["O", 0.6642, 0.2876, 0.8385], ["O", 0.2278, 0.9227, 0.6867], ["O", 0.8755, 0.5532, 0.7102], ["O", 0.6526, 0.304, 0.6821], ["Al", 0.258, 0.9512, 0.9], ["Hf", 0.1588, 0.8405, 0.6168], ["Hf", 0.6783, 0.4636, 0.8211], ["O", 0.7953, 0.3709, 0.7464], ["O", 0.0903, 0.3046, 0.8799], ["Hf", 0.1269, 0.3252, 0.7309], ["O", 0.9402, 0.5612, 0.5829], ["Hf", 0.5904, 0.9356, 0.7266], ["O", 0.8758, 0.3761, 0.4775], ["O", 0.4074, 0.2362, 0.8172], ["O", 0.6725, 0.9901, 0.9537], ["Hf", 0.8358, 0.7214, 0.5785], ["O", 0.3746, 0.3763, 0.4816], ["O", 0.2205, 0.547, 0.9491], ["O", 0.8066, 0.913, 0.5942], ["O", 0.5368, 0.2523, 0.9498], ["O", 0.3112, 0.2514, 0.8964], ["O", 0.6766, 0.6286, 0.5997], ["O", 0.7226, 0.2177, 0.5135], ["O", 0.0052, 0.6972, 0.9435], ["Hf", 0.7282, 0.113, 0.8318], ["O", 0.7657, 0.7085, 0.5169], ["Hf", 0.2254, 0.59, 0.7885], ["O", 0.0294, 0.7839, 0.5705], ["Al", 0.7056, 0.2158, 0.571], ["O", 0.8891, 0.7101, 0.6501], ["O", 0.2212, 0.4723, 0.5774], ["Hf", 0.2374, 0.2869, 0.5776], ["O", 0.8943, 0.1657, 0.8568], ["O", 0.8665, 0.8682, 0.9812], ["O", 0.3747, 0.8691, 0.4783], ["O", 0.9448, 0.176, 0.6912], ["O", 0.1051, 0.9669, 0.7705], ["Al", 0.9123, 0.5116, 0.7697], ["Hf", 0.814, 0.7349, 0.7135], ["O", 0.0677, 0.4798, 0.7647], ["Hf", 0.0501, 0.0094, 0.7038], ["O", 0.2183, 0.8008, 0.9091], ["Al", 0.681, 0.9611, 0.6295], ["O", 0.3719, 0.3861, 0.9862], ["O", 0.6706, 0.6324, 0.7824], ["O", 0.1318, 0.4423, 0.6776], ["O", 0.9402, 0.8733, 0.8248], ["O", 0.5815, 0.1045, 0.875], ["O", 0.6414, 0.5868, 0.6943], ["O", 0.9552, 0.8561, 0.7213], ["O", 0.7272, 0.9402, 0.8539], ["O", 0.0775, 0.2473, 0.7965], ["Al", 0.5292, 0.6084, 0.7478], ["O", 0.2371, 0.0475, 0.9497], ["Hf", 0.7609, 0.7672, 0.8258], ["Hf", 0.5742, 0.9234, 0.9009], ["O", 0.5387, 0.7509, 0.9495], ["O", 0.7052, 0.5375, 0.9586], ["O", 0.6162, 0.3465, 0.5914], ["O", 0.5463, 0.8703, 0.6106]]}, "definitions": "The barrier for holes is the channel's valence edge less the insulator's, and that for electrons is the insulator's conduction edge less the channel's. By our own rule, the glass's valence edge passes over one filled level for every 20 anions, which in oxides usually puts it 0.2 to 0.7 eV under the highest, and with nitrogen can put it further. Its conduction edge passes over up to as many empty levels that are spread over fewer than ten atoms.", "run_times": ["r²SCAN and HSE06 on the channel's crystal in our DFT code (8 atoms): 26 s on 16 vCPUs (Intel Xeon).", "melt, quench and vibrations of the glass with PET-MAD, 6 runs (112 atoms): 1,629 to 2,533 s each on 4 vCPUs (AMD EPYC).", "r²SCAN relaxation of the glass in our DFT code, 6 runs (112 atoms): 223 to 724 s each on 16 vCPUs (AMD EPYC, Intel Xeon).", "levels of the glass in our DFT code, once with HSE06 and twice with dielectric-dependent PBE0, 6 runs (112 atoms): 414 to 774 s each on 16 vCPUs (AMD EPYC, Intel Xeon).", "melt and quench of the insulator on the channel with PET-MAD, 10 runs (216 atoms): 553 to 1,271 s each on 16 vCPUs (AMD EPYC, Intel Xeon).", "r²SCAN relaxation of the stack in our DFT code, 10 runs (216 atoms): 105 to 468 s each on 16 vCPUs (AMD EPYC, Intel Xeon)."]}